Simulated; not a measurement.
{"material": "BeO with Zn on 16.7% of the cation sites, stress-free", "wanted": "its permittivity, stiffness and piezoelectric constants", "series": ["BeO with n Zn on cation sites, in a cell of 48 formula units, stress-free: the number n changes"], "method": "Plane-wave PAW DFT in our DFT code, at 0 K, in a neutral periodic cell of 48 formula units, Be40Zn8O48, with a smooth cutoff centred at 570 eV (510 in HSE06). Structures were searched with the learned potential PET-MAD, and relaxed on the forces of r²SCAN+rVV10. The cations are in one fixed quasi-random arrangement. The cell's a and c are relaxed, and it keeps its hexagonal shape. Values in r²SCAN, PBEsol, LDA and HSE06 are each relaxed again in that functional, on its own lattice. Gaps are between the last filled and the first empty level on four k-points that include Γ, after a search for lower electronic states. Optical permittivities and Born charges are by perturbation theory, on k-points that our DFT code refines. The ions' harmonic response, the stiffness and the Berry phases are by finite differences on the k-point (¼, ¼, ¼), and in HSE06 on those four points.", "definitions": "Permittivities are relative and at fixed strain, stiffnesses are at fixed field, and piezoelectric constants are the proper ones. All are those of one domain, with no part from moving walls, hopping defects or a change of phase. Axis 3 is c, from a cation to the anion that it bonds along c, and the tensors are averaged about it. d33f = e33/C33 and e31f = e31 − e33·C13/C33 are a clamped film's, kt² = e33²/(e33² + ε₀·ε33·C33), and the sound speed is the longitudinal one at open circuit. The effective polar frequency is that at which one vibration with all the Born charges' strength would give the ions' part of the permittivity. The shifts are means along axis 3, for a field or a strain along it, and linearity is tested only there. Coordinations are Hoppe's effective ones.", "known_errors": ["Mean errors of r²SCAN+rVV10 against measurements at room temperature, with marks that were set beforehand: undoped wurtzites' stiffness, 5% on 15 values (mark 10%); undoped wurtzites' piezoelectric constants, 17% on 6 values (mark 20%); undoped wurtzites' static permittivity, 8% on 5 values (mark 15%); d33 in wurtzite alloys other than AlScN, 57% on 4 values (mark 30%), which misses; their gain in d33, 37% on 6 changes with doping (mark 50%); wurtzites' optical permittivity, 12% on 11 values (mark 10%) and 37% on 5 changes with doping (mark 50%), which misses.", "Most alloys' measured values are films' or resonators', and laboratories differ by up to about half, so that error may not all be the method's. Strained films, GaN's piezoelectric constants and hosts other than AlN, GaN and ZnO weren't checked against measurements.", "Against denser k-meshes, in three alloys, the semilocal permittivities, stiffnesses and e33 moved by 0.2% at most, and the shears' e by under 2%.", "In 8 polar cells VASP, along our DFT code's patterns of shifts, differed on average by 12.6% in the ions' part of ε33, 1.2% in e33 and 0.3% in C33.", "In 12 nitride alloys, the standard deviation between two or three quasi-random arrangements was 0 to 8% in e33, 1 to 12% in d33f and 0 to 5% in ε33."], "phases": {"wurtzite": {"static_permittivity_33": {"r²SCAN+rVV10": 8.28, "r²SCAN": 8.39, "PBEsol": 8.55, "LDA": 8.11, "HSE06": 8.36}, "static_permittivity_11": {"r²SCAN+rVV10": 7.39, "r²SCAN": 7.47, "PBEsol": 7.64, "LDA": 7.29, "HSE06": 7.43}, "optical_permittivity_33": {"r²SCAN+rVV10": 3.21, "r²SCAN": 3.2, "PBEsol": 3.43, "LDA": 3.39, "HSE06": 3.14}, "optical_permittivity_11": {"r²SCAN+rVV10": 3.14, "r²SCAN": 3.13, "PBEsol": 3.35, "LDA": 3.32, "HSE06": 3.08}, "e33_C_per_m2": {"r²SCAN+rVV10": 0.5, "r²SCAN": 0.44, "PBEsol": 0.52, "LDA": 0.61, "HSE06": 0.42}, "e31_C_per_m2": {"r²SCAN+rVV10": -0.29, "r²SCAN": -0.26, "PBEsol": -0.31, "LDA": -0.35, "HSE06": -0.26}, "e15_C_per_m2": {"r²SCAN+rVV10": -0.15, "r²SCAN": -0.12, "PBEsol": -0.16, "LDA": -0.19, "HSE06": -0.11}, "d33_pm_per_V": {"r²SCAN+rVV10": 1.7, "r²SCAN": 1.5, "PBEsol": 1.9, "LDA": 2.0, "HSE06": 1.4}, "d31_pm_per_V": {"r²SCAN+rVV10": -0.9, "r²SCAN": -0.8, "PBEsol": -1.0, "LDA": -1.1, "HSE06": -0.8}, "d15_pm_per_V": {"r²SCAN+rVV10": -1.3, "r²SCAN": -1.0, "PBEsol": -1.5, "LDA": -1.7, "HSE06": -1.0}, "d33f_pm_per_V": {"r²SCAN+rVV10": 1.2, "r²SCAN": 1.06, "PBEsol": 1.33, "LDA": 1.44, "HSE06": 1.03}, "e31f_C_per_m2": {"r²SCAN+rVV10": -0.42, "r²SCAN": -0.38, "PBEsol": -0.45, "LDA": -0.52, "HSE06": -0.37}, "thickness_coupling_kt2_percent": {"r²SCAN+rVV10": 0.8, "r²SCAN": 0.6, "PBEsol": 0.9, "LDA": 1.2, "HSE06": 0.6}, "C33_GPa": {"r²SCAN+rVV10": 415, "r²SCAN": 410, "PBEsol": 394, "LDA": 423, "HSE06": 409}, "C11_GPa": {"r²SCAN+rVV10": 385, "r²SCAN": 382, "PBEsol": 365, "LDA": 389, "HSE06": 383}, "C12_GPa": {"r²SCAN+rVV10": 135, "r²SCAN": 131, "PBEsol": 129, "LDA": 140, "HSE06": 131}, "C13_GPa": {"r²SCAN+rVV10": 107, "r²SCAN": 105, "PBEsol": 104, "LDA": 112, "HSE06": 107}, "C44_GPa": {"r²SCAN+rVV10": 114, "r²SCAN": 114, "PBEsol": 106, "LDA": 112, "HSE06": 115}, "sound_speed_along_c_km_per_s": {"r²SCAN+rVV10": 10.51, "r²SCAN": 10.46, "PBEsol": 10.28, "LDA": 10.5, "HSE06": 10.42}, "gap_eV": {"r²SCAN+rVV10": 5.41, "r²SCAN": 5.43, "PBEsol": 4.66, "LDA": 4.9, "HSE06": 6.74}, "lattice_constants_A": {"r²SCAN+rVV10": [2.78, 4.507], "r²SCAN": [2.785, 4.515], "PBEsol": [2.784, 4.516], "LDA": [2.755, 4.472], "HSE06": [2.782, 4.505]}, "what_explains_them_in_r²SCAN+rVV10": {"c_over_a": 1.621, "mean_u": 0.3782, "least_and_most_buckling_of_a_column_A": [0.32, 0.66], "volume_per_cation_site_A3": 15.09, "density_g_per_cm3": 3.787, "by_element": {"Be": {"coordination": 4.0, "bond_A": 1.66, "bader_charge_e": 1.76, "born_charge_11_33_e": [1.85, 1.9], "shift_against_O_pm_per_MV_per_cm": 0.21, "shift_against_O_pm_per_percent_of_strain": 0.27}, "Zn": {"coordination": 4.0, "bond_A": 1.908, "bader_charge_e": 1.29, "born_charge_11_33_e": [1.9, 2.03], "shift_against_O_pm_per_MV_per_cm": 0.27, "shift_against_O_pm_per_percent_of_strain": 1.75}, "O": {"coordination": 3.7, "bond_A": 1.675, "bader_charge_e": -1.68, "born_charge_11_33_e": [-1.86, -1.92]}}, "largest_shear_stress_that_the_held_shape_leaves_GPa": 0.7, "effective_polar_frequency_11_33_per_cm": [645, 607], "ions'_part_of_the_permittivity_33": {"linear": 5.07, "between fields of ±1 MV/cm": 5.07}, "with_the_ions_clamped": {"e33_C_per_m2": -0.59, "C33_GPa": 478}, "ions'_part_of_e33_C_per_m2": {"linear": 1.09, "between strains of ±0.5%": 1.09}}}}, "changes": {"from": "BeO, stress-free", "the wurtzite phase's static permittivity along c": {"r²SCAN+rVV10": 0.85, "r²SCAN": 0.89, "PBEsol": 0.89, "LDA": 0.8, "HSE06": 0.91, "methods_agree_on_the_sign": "yes"}, "the wurtzite phase's e33, in C/m²": {"r²SCAN+rVV10": 0.22, "r²SCAN": 0.21, "PBEsol": 0.15, "LDA": 0.16, "HSE06": 0.17, "methods_agree_on_the_sign": "yes"}, "the wurtzite phase's d33 with its plane clamped, in pm/V": {"r²SCAN+rVV10": 0.64, "r²SCAN": 0.59, "PBEsol": 0.55, "LDA": 0.55, "HSE06": 0.52, "methods_agree_on_the_sign": "yes"}, "the wurtzite phase's thickness coupling kt², in %": {"r²SCAN+rVV10": 0.6, "r²SCAN": 0.4, "PBEsol": 0.5, "LDA": 0.6, "HSE06": 0.4, "methods_agree_on_the_sign": "yes"}, "the wurtzite phase's C33, in GPa": {"r²SCAN+rVV10": -91, "r²SCAN": -91, "PBEsol": -81, "LDA": -83, "HSE06": -93, "methods_agree_on_the_sign": "yes"}}, "r²SCAN+rVV10_structure_of_the_wurtzite_phase": {"cell_A": [[8.341, 0.0, 0.0], [0.0, 9.631, 0.0], [0.0, 0.0, 9.015]], "fractional_positions": {"Be": "0.0029 0.9998 0.9974; 0.1624 0.2475 0.9975; 0.9975 0.1611 0.2447; 0.1605 0.4087 0.2453; 0.9933 0.0004 0.4982; 0.1569 0.2508 0.4954; 0.9977 0.1659 0.7474; 0.1566 0.4093 0.7544; 0.0052 0.5032 0.9953; 0.1607 0.7533 0.0039; 0.0043 0.6748 0.2467; 0.1579 0.9221 0.2455; 0.9955 0.4995 0.5059; 0.1539 0.7584 0.5018; 0.9967 0.6691 0.7498; 0.1573 0.9214 0.7540; 0.3275 0.9992 0.9991; 0.4983 0.2513 0.0032; 0.3296 0.1704 0.2436; 0.5036 0.4015 0.2467; 0.5058 0.2452 0.4928; 0.3288 0.1607 0.7517; 0.3283 0.4912 0.0101; 0.4976 0.7529 0.0003; 0.5043 0.9248 0.2530; 0.5111 0.7573 0.5110; 0.5007 0.9195 0.7526; 0.8333 0.2515 0.9928; 0.6702 0.1611 0.2534; 0.6753 0.9980 0.5002; 0.8339 0.2482 0.5055; 0.6679 0.1642 0.7435; 0.8392 0.4194 0.7523; 0.6627 0.4998 0.9984; 0.8433 0.7502 0.9952; 0.8400 0.9190 0.2530; 0.6765 0.4997 0.5110; 0.8365 0.7496 0.5070; 0.6769 0.6733 0.7530; 0.8401 0.9162 0.7461", "Zn": "0.3306 0.0033 0.4958; 0.5047 0.4052 0.7503; 0.3326 0.6670 0.2482; 0.3308 0.4958 0.4876; 0.3292 0.6741 0.7561; 0.6687 0.0015 0.9980; 0.8415 0.4137 0.2512; 0.6709 0.6700 0.2538", "O": "0.9985 0.0031 0.1842; 0.1586 0.2463 0.1825; 0.9953 0.1638 0.4357; 0.1362 0.4073 0.4275; 0.9981 0.0049 0.6851; 0.1625 0.2455 0.6860; 0.9982 0.1652 0.9334; 0.1635 0.4116 0.9402; 0.0220 0.5151 0.1773; 0.1493 0.7661 0.1827; 0.9978 0.6639 0.4375; 0.1411 0.9126 0.4277; 0.0008 0.5009 0.6922; 0.1411 0.7657 0.6839; 0.0038 0.6654 0.9337; 0.1646 0.9177 0.9402; 0.3307 0.0045 0.1923; 0.5037 0.2394 0.1876; 0.3298 0.1921 0.4255; 0.5283 0.4073 0.4347; 0.3274 0.9961 0.7075; 0.4968 0.2214 0.6740; 0.3321 0.1673 0.9395; 0.4937 0.4162 0.9594; 0.3324 0.4723 0.1965; 0.5030 0.7783 0.1746; 0.3340 0.6955 0.4626; 0.5231 0.9110 0.4358; 0.3082 0.4867 0.6969; 0.5224 0.7622 0.6907; 0.3291 0.6613 0.9710; 0.4789 0.9089 0.9313; 0.6721 0.9998 0.2092; 0.8323 0.2285 0.1768; 0.6721 0.1638 0.4395; 0.8343 0.4151 0.4624; 0.6722 0.9994 0.6922; 0.8329 0.2505 0.6897; 0.6632 0.1891 0.9255; 0.8361 0.4195 0.9407; 0.6474 0.4892 0.1751; 0.8535 0.7624 0.1788; 0.6699 0.6642 0.4632; 0.8352 0.9132 0.4416; 0.6863 0.5107 0.6926; 0.8374 0.7523 0.6903; 0.6681 0.6689 0.9405; 0.8554 0.9078 0.9277"}}, "run_times": ["one phase's search with PET-MAD, and its r²SCAN+rVV10 relaxations in our DFT code, 2 runs (96 atoms): 124 to 179 s each on 8 vCPUs (Intel Xeon).", "r²SCAN+rVV10 relaxations and responses to fields and strains, for 1 phase, in our DFT code (96 atoms): 508 s on 16 vCPUs (Intel Xeon 6975P-C).", "the phases relaxed again in r²SCAN, in our DFT code, with steps from PET-MAD (96 atoms): 53 s on 8 vCPUs (Intel Xeon).", "r²SCAN relaxations and responses to fields and strains, for 1 phase, in our DFT code (96 atoms): 397 s on 16 vCPUs (Intel Xeon).", "the phases relaxed again in PBEsol, in our DFT code, with steps from PET-MAD (96 atoms): 61 s on 8 vCPUs (Intel Xeon).", "PBEsol relaxations and responses to fields and strains, for 1 phase, in our DFT code (96 atoms): 634 s on 16 vCPUs (Intel Xeon).", "the phases relaxed again in LDA, in our DFT code, with steps from PET-MAD (96 atoms): 28 s on 8 vCPUs (Intel Xeon).", "LDA relaxations and responses to fields and strains, for 1 phase, in our DFT code (96 atoms): 181 s on 16 vCPUs (AMD EPYC).", "HSE06 relaxations and responses to fields and strains, for 1 phase, in our DFT code (96 atoms): 3,077 s on 16 vCPUs (AMD EPYC)."]}